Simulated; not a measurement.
{"formula": "Cu3Ag", "space_group": "C2/m", "property": "orbital make-up of the electronic states", "method": {"name": "r²SCAN, with Löwdin's projections of the states", "program": "our DFT code", "known_error": "In our tests on 61 crystals, our DFT code and VASP agreed within 0.05 eV on a centre and 1 point on a share nine times in ten, but another choice of orbitals often changes a share by 10 to 60% of itself, and typically moves a centre by 0.1 eV, or by 0.3 for an early metal's d and 0.7 for a metal's p."}, "notes": ["Our DFT code projects the states on free atoms' orbitals, made orthogonal by Löwdin's method, and our own script averages over energy, so counts and shares are approximate.", "A shell's centre is the mean energy of the middle 80% of its filled states, over all its element's atoms, and its marks are the means around their 10% and 90% points. Its count includes its share of the bonds, so a formally empty shell has one too.", "Energies are from the Fermi level, and states are counted down to −12 eV. A shell may have gaps between its marks, so its centre is a mean and needn't be a level. Weight in a distant band can pull a mark far out, and the centre too.", "Densities of states are of both spins, and are converged to about 5%, except beside narrow peaks and in dips. Those at the Fermi level are averaged over about 0.1 eV, so beside a steep edge they take in its tail."], "caution": "Some of these results are doubtful; see the notes after them.", "structure": {"cell": {"a": 8.396, "b": 3.672, "c": 7.446, "beta": 115.26}, "sites": [["Cu", "4i", 0.1241, 0, 0.1694], ["Cu", "4i", 0.1327, 0, 0.7128], ["Cu", "4i", 0.3727, 0, 0.0554], ["Ag", "4i", 0.3806, 0, 0.5748]], "relaxed_in": "r²SCAN", "starting_structure": "a calculated one from the Open Quantum Materials Database"}, "values": {"filled_shells": {"Cu 3d": {"electrons_per_atom": 9.8, "centre_eV": -2.83, "lower_mark_eV": -4.4, "upper_mark_eV": -1.8}, "Ag 4d": {"electrons_per_atom": 9.8, "centre_eV": -5.24, "lower_mark_eV": -6.4, "upper_mark_eV": -3.1}}, "states_at_the_fermi_level_per_eV_per_atom": 0.28, "mean_states_per_eV_per_atom_in_ranges_from_the_fermi_level": {"−1.5 to 0 eV": 0.31, "−0.3 to 0 eV": 0.28, "0 to 0.3 eV": 0.27, "0 to 1.5 eV": 0.26}, "shares_at_the_fermi_level_percent": {"Cu 3d": 25, "Ag 4d": 4, "the rest": 71}, "states_at_the_fermi_level_per_eV_per_atom_of_its_element": {"Cu 3d": 0.093, "Ag 4d": 0.048}}, "ground_state": {"method": "r²SCAN", "program": "our DFT code", "energy_above_hull_meV_per_atom": 86, "magnetic_order": "none"}, "notes_on_the_results": {"notes": ["Within 1.5 eV of the Fermi level the density of states, per eV and atom and averaged over about 0.1 eV, is highest (0.44) at the lower end of that range. Within 1.5 eV of the Fermi level it is lowest (0.24) at the upper end of that range.", "The rest of the states lies in shells that aren't named, such as most elements' outer s, or in no orbital, as between the atoms. At the Fermi level it is so large that the named shells are a poor description. Most metals' empty p shells aren't projected on, so their neighbours' counts and shares take in part of that weight.", "The remaining notes are on the crystal's structure and ground state.", "Another structure of this formula, one from OQMD in space group P4/nmm, lies 29 meV per atom below the crystal."]}, "run_times": {"this_property": ["Our DFT code, r²SCAN single point with density of states (8 atoms, 11×11×11 k-mesh, 20×20×20 k-mesh for the density of states): 83 s on 16 vCPUs (AMD EPYC)."]}}